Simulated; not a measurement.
{"fragment": "W", "formula": "W", "covered_by": "F*, 18 in the cell, or 14.5 a nm²", "face": "tetragonal WSi₂(112)", "about": "Part of a network of reactions for the thermal atomic layer deposition of WSi2 on itself. The slab was cut from the crystal at rev-vdW-DF2's lattice (a = 3.226, c = 7.858 Å), and is 8.4 Å thick, with its lowest 57% of atoms held and Si outermost. In rev-vdW-DF2 it had the lowest surface energy of 19 endings of 9 low-index faces that aren't polar, each in its smallest cell, at chemical potentials midway between those of the film's equilibria with its two neighbouring solids. In rev-vdW-DF2's tests of this slab with Cl, CO and an adatom, a finer k-mesh than the energies' moved an energy of adsorption by up to 0.005 eV (0.3%), a wider cell (where the site was the same) by 0.04 eV (2.4%), and more held layers by 0.09 eV (5.5%), where the percentages are of those energies' mean size. Its outer atoms shift off their symmetric places, in patterns that lie within 0.02 eV a cell of one another. The film is taken to be this form of the crystal, though it may grow in another, or be amorphous.", "method": "Plane-wave PAW DFT in our DFT code. rev-vdW-DF2 made the structures and vibrations, from starts that learned potentials proposed, and r²SCAN+rVV10, optB88-vdW and RPBE are single points on those structures. optB88-vdW is close kin to rev-vdW-DF2, so their agreement shows little. RPBE has no dispersion, so it binds large fragments too weakly, to the slab and to each other. A star marks what is adsorbed. Energies are electronic, with no zero-point energy unless they say so. PET-MAD ran with D3 dispersion. The slab is W24Si60, with its lowest 48 atoms held, in a cell of 1.24 nm² by 25 Å, with a dipole correction. Its k-mesh is 2×2 shifted for structures and 3×3 for energies, which are extrapolated from a Gaussian smearing of 0.2 eV. Each energy had a search for lower electronic states. rev-vdW-DF2's also tested for a magnet, and the other methods have spin only where it found one. In a bond or a structure the slab's atoms are marked (s) and the layer's (l), and z is from the slab's highest atom under the layer alone. Atoms count as bonded within 1.22 times the sum of their covalent radii plus 0.1 Å, and hollows of different stacking aren't told apart. Wavenumbers are with the slab held still, so by the reduced mass the stretch of a bond to one of its atoms is too low, by up to about half where that atom is much the lighter. The layer is held still too, so the stretch of a heavy atom's bond to one of its light atoms can be several times too low. The layer's copies are spectators, and whatever the equation names is added to them. Every structure has that same count, which stay whole on the slab but are arranged anew, and its energy is taken against the layer alone, as its own search arranged it, which needn't be the lowest way. What is added can squeeze the spectators into the rest of a small cell, which can cost more than on a wide face at this coverage. Only a metal atom that is added, bare or in a complex, may bond to spectators, and not if one of its ligands is their like. Any other bond to one counts as another species, and so as another step. Whether such a layer would form, or last at a process's temperature, isn't tested here.", "the_layer_alone_in_rev-vdW-DF2": {"copies_by_their_bonds": {"F to 1 Si": 12, "F to 1 Si and 1 W": 4, "F to 2 Si": 2}, "it_rebuilds_the_face": "It moves atoms of the slab by up to about 1.5 Å."}, "known_errors": ["Against 9 binding energies of H, O and small molecules on Ru, Rh and Ir, derived from measurements, the mean absolute error was 0.33 eV (29% of the mean size) in rev-vdW-DF2, 0.49 (43%) in r²SCAN+rVV10, 0.33 (29%) in optB88-vdW and 0.29 (25%) in RPBE. In rev-vdW-DF2, all of them were too strong. RPBE's error is mostly that of NH₃ and two alkanes, which it binds too weakly or not at all. In rev-vdW-DF2, 7 differences between them of over 0.2 eV (0.61 on average) were 25% off, and 100% had the right sign. So rev-vdW-DF2 missed our pass mark (0.2 eV and 25%, with differences under 50% off and 85% right in sign). Trends between faces are barely tested. No measured case had a halogen, a precursor or a large ligand, or was on Mo or a compound.", "That check is of clean faces. Among spectators only two values were checked, water's binding among O on Ru and CO's barrier to burning among O on Rh (with 0.44 of a layer, against the measured 0.5), and the mean absolute error was 0.18 eV (20% of the mean size) in rev-vdW-DF2, 0.33 (37%) in r²SCAN+rVV10, 0.18 (21%) in optB88-vdW and 0.27 (30%) in RPBE. These are too few for a pass.", "A lower arrangement may exist. A fragment that is no step's reactant has seldom had such a start.", "Of 161 random states and tops on covered faces, a search twice as long from another seed found one lower by over 0.1 eV for 29 (18%), by 1.12 eV at most, and only a higher one for 25. It found one for 1 of the 2 that had none.", "In 14 random cases with no spin in the narrower cells, VASP's r²SCAN+rVV10 gave the saddles' heights over their two ends within 0.008 eV of this program's on average (1.0% of their mean size), and 0.04 eV at worst."], "search": "The learned potential PET-MAD relaxed 118 starts, and then 64 changes to the lowest. Some were set aside, as a spectator rose out of contact with the slab (59 starts); one of the slab's atoms left its site (34 starts). Another learned potential relaxed the lowest again. DFT relaxed 3 of the proposed structures.", "reaction": "W(solid) → W*", "its_energy_eV": {"covered": {"rev-vdW-DF2": 1.64, "r²SCAN+rVV10": 1.83, "optB88-vdW": 1.57, "RPBE": 1.45, "range": "0.38 eV, 23% of their mean size (0.26 eV without RPBE)", "signs": "agree"}, "clean": {"rev-vdW-DF2": 1.45, "r²SCAN+rVV10": 1.53, "optB88-vdW": 1.44, "RPBE": 1.31}}, "rise_from_the_clean_face_eV": {"rev-vdW-DF2": 0.19, "r²SCAN+rVV10": 0.31, "optB88-vdW": 0.13, "RPBE": 0.14, "range": "0.18 eV, 94% of their mean size (0.18 eV without RPBE)", "signs": "agree"}, "in_rev-vdW-DF2": {"bonded": "W to 4 Si and 2 W; W to a spectator's F (×3)", "bonded_on_the_clean_face": "W to 5 Si and 2 W", "bonds_to_the_slab_Å": {"W1–Si(s)": [2.47, 2.49, 2.73, 2.81], "W1–W(s)": [2.53, 3.32]}, "bader_charge_e": 0.81, "work_function_eV": {"the_layer_alone": 6.47, "with_it": 6.29}, "wavenumbers_cm-1": "115 142 196", "to_the_nearest_spectators_Å": ["W1–F(l) 2.20", "W1–F(l) 2.22", "W1–F(l) 2.23"], "structure_Å": "W1 0.00 0.00 -0.55; Si(s) -0.63 0.20 -2.94; W(s) 1.79 -0.58 -2.25; W(s) -1.40 2.51 -2.21; Si(s) 1.09 1.96 -1.64; Si(s) -2.02 -1.47 -1.67; Si(s) 2.74 -0.02 0.10; F(l) 1.39 0.56 1.06; F(l) 0.15 -1.87 0.63; F(l) -1.86 0.05 0.69"}, "doubts": ["Some of these results are doubtful; see the notes after them."], "notes_on_the_results": {"doubts": ["W*, with the layer, moves an atom of the slab by about 2.07 Å, so it doesn't simply lie on the face as that was cut.", "In rev-vdW-DF2 2 of 3 starts of W* didn't stay as they were. The lowest of those moved an atom of the surface by 2.1 Å, 0.00 eV below the given state."]}, "run_times": ["a search for a fragment's layers with the learned potential PET-MAD (113 atoms): 4,293 s on 16 vCPUs (AMD EPYC).", "anneals by molecular dynamics, and relaxations with a learned potential, and not DFT (102 atoms): 101 s on one shared H100.", "relaxations with a learned potential, and not DFT, 2 runs (102 to 103 atoms): 1 to 2 s each on one shared H100.", "rev-vdW-DF2 relaxation of a slab in our DFT code, 8 runs (102 to 103 atoms): 96 to 168 s each on 16 vCPUs (AMD EPYC).", "rev-vdW-DF2 single point on a slab in our DFT code, with a search for lower electronic states, 5 runs (102 to 103 atoms): 21 to 480 s each on 16 vCPUs (AMD EPYC, Intel Xeon).", "a search for a fragment's poses with the learned potential PET-MAD (85 atoms): 84 s on 16 vCPUs (AMD EPYC).", "a search for a fragment's poses among spectators with the learned potential PET-MAD (103 atoms): 997 s on 16 vCPUs (AMD EPYC).", "r²SCAN+rVV10 single point on a slab in our DFT code, with a search for lower electronic states, 3 runs (102 to 103 atoms): 190 to 285 s each on 16 vCPUs (AMD EPYC, Intel Xeon).", "optB88-vdW single point on a slab in our DFT code, with a search for lower electronic states, 3 runs (102 to 103 atoms): 58 to 70 s each on 16 vCPUs (AMD EPYC, Intel Xeon).", "RPBE single point on a slab in our DFT code, with a search for lower electronic states, 3 runs (102 to 103 atoms): 36 to 93 s each on 16 vCPUs (Intel Xeon).", "rev-vdW-DF2 force constants of an adsorbate by finite differences in our DFT code (103 atoms): 215 s on 16 vCPUs (Intel Xeon)."]}